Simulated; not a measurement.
{"formula": "CsTl2SbBr6", "space_group": "R3", "property": "orbital make-up of the electronic states", "method": {"name": "r²SCAN+rVV10, with Löwdin's projections of the states", "program": "our DFT code", "known_error": "In our tests on 61 crystals, our DFT code and VASP agreed within 0.05 eV on a centre and 1 point on a share nine times in ten, but another choice of orbitals often changes a share by 10 to 60% of itself, and typically moves a centre by 0.1 eV, or by 0.3 for an early metal's d and 0.7 for a metal's p."}, "notes": ["Our DFT code projects the states on free atoms' orbitals, made orthogonal by Löwdin's method, and our own script averages over energy, so counts and shares are approximate.", "A shell's centre is the mean energy of the middle 80% of its filled states, over all its element's atoms, and its marks are the means around their 10% and 90% points. Its count includes its share of the bonds, so a formally empty shell has one too.", "Energies are from the valence-band top, and states are counted down to −17 eV. A shell may have gaps between its marks, so its centre is a mean and needn't be a level. Weight in a distant band can pull a mark far out, and the centre too.", "The shares of the highest filled and the lowest empty state are means over any states that are degenerate with them. Those within 0.3 eV can differ, since a flatter band nearby can outweigh that state.", "The rest of the states lies in shells that aren't named, such as most elements' outer s, or in no orbital, as between the atoms. Most metals' empty p shells aren't projected on, so their neighbours' counts and shares take in part of that weight.", "The empty d shell of Cs isn't projected on, so the other atoms' shares take in part of that weight.", "These states are calculated without spin–orbit coupling, which would split Br 4p, Cs 5p, Sb 5p and Tl 6p.", "The remaining notes are on the crystal's structure and ground state.", "Without spin–orbit coupling, the gap in r²SCAN+rVV10 of a halide of Tl or Pb is typically about 10% too narrow.", "With spin–orbit coupling a gap in r²SCAN+rVV10 is usually too narrow, so it needn't be nearer the real one than the gap without."], "values": {"filled_shells": {"Cs 5p": {"electrons_per_atom": 6.0, "centre_eV": -7.37, "lower_mark_eV": -7.4, "upper_mark_eV": -7.3}, "Tl 6s": {"electrons_per_atom": 2.0, "centre_eV": -3.62, "lower_mark_eV": -4.8, "upper_mark_eV": -0.5}, "Tl 6p": {"electrons_per_atom": 0.8, "centre_eV": null, "lower_mark_eV": null, "upper_mark_eV": -1.3}, "Sb 5s": {"electrons_per_atom": 2.0, "centre_eV": -7.48, "lower_mark_eV": -11.0, "upper_mark_eV": -0.2}, "Sb 5p": {"electrons_per_atom": 2.1, "centre_eV": null, "lower_mark_eV": null, "upper_mark_eV": -3.3}, "Br 4p": {"electrons_per_atom": 5.4, "centre_eV": -1.78, "lower_mark_eV": -3.7, "upper_mark_eV": -0.7}}, "shares_within_0.3_eV_of_the_valence_band_top_percent": {"Br 4p": 75, "Sb 5s": 17, "Tl 6s": 6, "Tl 6p": 1, "the rest": 1}, "shares_within_0.3_eV_of_the_conduction_band_bottom_percent": {"Sb 5p": 48, "Br 4p": 20, "Tl 6p": 19, "the rest": 12}, "shares_of_the_highest_filled_state_percent": {"Br 4p": 71, "Sb 5s": 16, "Tl 6s": 9, "Tl 6p": 2, "the rest": 1}, "shares_of_the_lowest_empty_state_percent": {"Sb 5p": 45, "Tl 6p": 25, "Br 4p": 16, "the rest": 13}}, "structure": {"cell": {"a": 8.277, "c": 20.14}, "sites": [["Cs", "3a", 0, 0, 0], ["Tl", "3a", 0, 0, 0.2067], ["Tl", "3a", 0, 0, 0.7358], ["Sb", "3a", 0, 0, 0.5256], ["Br", "9b", 0.0636, 0.3698, 0.1147], ["Br", "9b", 0.0886, 0.7041, 0.2801]], "relaxed_in": "r²SCAN+rVV10", "starting_structure": "a calculated one from the Alexandria database"}, "ground_state": {"method": "r²SCAN+rVV10", "program": "our DFT code", "energy_above_hull_meV_per_atom": 87, "magnetic_order": "none"}, "notes_on_the_results": {"notes": ["Part of Tl 6p lies far down, among the s bands, which pull its lower mark down to −14.2 eV, and can pull its centre too, which comes out at −4.08 eV, so neither is given as a value.", "Part of Sb 5p lies far down, among the s bands, which pull its lower mark down to −12.3 eV, and can pull its centre too, which comes out at −4.19 eV, so neither is given as a value.", "The highest energy at which Cs 5p holds most of the states is −7.25 eV, and the next band begins 2.25 eV above that."]}, "run_times": {"this_property": ["Our DFT code, r²SCAN+rVV10 single point with density of states (10 atoms, 4×4×4 k-mesh, 8×8×8 k-mesh for the density of states): 21 s on 16 vCPUs (AMD EPYC)."]}}